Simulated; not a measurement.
{"formula": "K2Cu2GeS4", "space_group": "P2/c", "property": "spin–orbit splittings at the band edges", "method": {"name": "r²SCAN with spin–orbit coupling", "program": "dft", "known_error": "In our tests on 11 semiconductors with no atom heavier than tellurium, r²SCAN's split-off energies were typically 5% under the measured ones (in Carrier and Wei, arXiv:cond-mat/0403409), while its gaps are usually too narrow, and its spin splittings have had only one test against measurement (Sakano et al., arXiv:1205.3005)."}, "notes": ["The bands, and so the gap, were made self-consistent with spin–orbit coupling, with no atom moved.", "The crystal has an inversion, which with time reversal keeps every level twofold, so no band's spins are split.", "Coordinates of k are in the reciprocal axes of the conventional cell.", "The remaining notes are on the crystal's structure and ground state.", "r²SCAN puts Cu's and Ag's filled d levels too high, so such a compound's gap is typically 0.6 to 1.1 eV too narrow, and can close."], "values": {"r²SCAN_gap_without_the_coupling_eV": 1.7, "r²SCAN_gap_with_the_coupling_eV": 1.69, "valence_top_at": "near k = (0.29, 0.29, −0.42)", "conduction_bottom_at": "Γ", "valence_spin_splitting_meV": 0, "valence_spin_splitting_coefficient_α_eV_Å": 0, "conduction_spin_splitting_meV": 0, "conduction_spin_splitting_coefficient_α_eV_Å": 0}, "measured": ["Measured on K2Cu2GeS4 (monoclinic): band gap 2.3 eV (single crystal)."], "structure": {"cell": {"a": 7.082, "b": 5.337, "c": 11.118, "beta": 112.91}, "sites": [["K", "2a", 0, 0, 0], ["K", "2e", 0, 0.4742, 0.25], ["Cu", "4g", 0.5009, 0.2474, 0.028], ["Ge", "2f", 0.5, 0.7472, 0.25], ["S", "4g", 0.2955, 0.0313, 0.821], ["S", "4g", 0.2967, 0.4749, 0.5775]], "relaxed_in": "r²SCAN", "starting_structure": "a calculated one from the Open Quantum Materials Database"}, "ground_state": {"method": "r²SCAN", "program": "dft", "energy_above_hull_meV_per_atom": 8, "magnetic_order": "none"}, "notes_on_the_results": {"notes": ["Without the coupling, neither edge is a threefold level that lies clear of the other bands, so no split-off energy is given."]}, "run_times": {"this_property": ["r²SCAN+SOC single point with band energies (18 atoms, 32 k-points, with a search for the band edges over many further k-points): 24 s on 16 vCPUs (AMD EPYC)."]}}